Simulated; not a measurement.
{"formula": "Cr3Pd12In", "space_group": "P4/mmm", "property": "relaxed structure and formation energy", "method": {"name": "r²SCAN", "program": "dft", "known_error": "On magnetic metals in our tests, it missed measured formation enthalpies by 0.08 eV per atom and volumes by 2% on average. Its competing phases and elements may have used any of our builds. Put on one zero, their energies agreed within 0.13 meV per atom in nine of ten, but about one magnetic run in fifty ended in another state."}, "notes": ["A learned potential took the relaxation's first steps, and DFT finished it. No distortion of lower symmetry was looked for, except any that an order of spins or orbitals brings, so the crystal may be unstable against one.", "The hull is built from a list of measured and predicted phases of these elements, in the same method. Most of those were relaxed by a learned potential and then loosely by DFT, which in a few left the potential's cell as it was.", "In our tests the cohesive energies of 22 transition metals missed by 0.4 eV per atom on average, and a compound carries its elements' errors in proportion.", "The states at the Fermi level are averaged over about 0.1 eV.", "A label such as Cr1 counts that element's sites, in the structure's order.", "Our list of phases has no other structure of this formula, so none was compared.", "r²SCAN puts the magnetic metals Cr, Fe and Co too low in energy beside many of their compounds, so one that has been made can seem unstable, most of all where that element is among its competing phases. In our tests, the formation energies of CoSb, Co₂P, Zr₂Co, HfCo₂, FeGe, FeSi and Cr₃Si lay about 0.1 to 0.2 eV per atom above measured ones, but those of Pt's alloys with Cr or Fe (CrPt₃, FePt, FePt₃ and Fe₃Pt) lay about as far below.", "r²SCAN can give a metal moments that are too large, or that the real one lacks, and can choose the wrong order."], "values": {"formation_energy_eV_per_atom": -0.237, "energy_above_hull_meV_per_atom": 9, "cohesive_energy_eV_per_atom": 4.12, "band_gap_eV": 0.0, "states_at_fermi_level_per_eV_per_atom": 1.16, "unenhanced_sommerfeld_coefficient_mJ_per_K2_per_mol_of_atoms": 2.72, "density_g_per_cm3": 10.68, "volume_Å3_per_atom": 15.05, "magnetic_order": "antiferromagnetic", "kind_of_order_is_decided_in_this_method": true, "net_moment_μB_per_formula_unit": 0.0, "dimensions_of_bonding": 3, "is_polar": false, "nearest_neighbours_Å": {"Pd–Pd": 2.74, "Cr–Pd": 2.75, "Pd–In": 2.77}, "neighbours": {"Cr1 and Cr2": "12 Pd at 2.75 to 2.77 Å [cuboctahedron]", "Pd1, Pd3 and Pd4": "8 Pd at 2.74 to 2.77 Å and 4 Cr at 2.75 to 2.77 Å [cuboctahedron]", "Pd2": "4 In at 2.77 Å and 8 Pd at 2.84 Å [cuboctahedron]", "Pd5": "2 Cr at 2.75 Å, 8 Pd (2 at 2.75, 4 at 2.77 and 2 at 2.84 Å) and 2 In at 2.84 Å [cuboctahedron]", "In": "12 Pd (4 at 2.77 and 8 at 2.84 Å) [cuboctahedron]"}, "shortest_distances_of_other_pairs_Å": {"Cr–Cr": 3.84, "In–In": 3.92, "Cr–In": 3.98}, "lowest_mixture_of_other_formulas": [{"formula": "CrPd3", "space_group": "Pm-3m", "share_of_atoms": 0.75, "formation_energy_eV_per_atom": -0.161, "structure_is_from": "the Materials Project"}, {"formula": "Pd3In", "space_group": "I4/mmm", "share_of_atoms": 0.25, "formation_energy_eV_per_atom": -0.503, "structure_is_from": "the Materials Project"}], "energy_above_that_mixture_meV_per_atom": 9}, "structure": {"cell": {"a": 3.923, "c": 15.642}, "sites": [["Cr", "1a", 0, 0, 0], ["Cr", "2g", 0, 0, 0.2457], ["Pd", "1c", 0.5, 0.5, 0], ["Pd", "1d", 0.5, 0.5, 0.5], ["Pd", "2h", 0.5, 0.5, 0.2454], ["Pd", "4i", 0, 0.5, 0.1229], ["Pd", "4i", 0, 0.5, 0.3687], ["In", "1b", 0, 0, 0.5]], "relaxed_in": "r²SCAN", "before_relaxation": {"source": "a calculated one from the Alexandria database", "space_group": "P4/mmm", "cell": {"a": 3.94, "c": 15.759}, "sites": [["Cr", "1a", 0, 0, 0], ["Cr", "2g", 0, 0, 0.2447], ["Pd", "1c", 0.5, 0.5, 0], ["Pd", "1d", 0.5, 0.5, 0.5], ["Pd", "2h", 0.5, 0.5, 0.245], ["Pd", "4i", 0, 0.5, 0.1226], ["Pd", "4i", 0, 0.5, 0.3672], ["In", "1b", 0, 0, 0.5]]}}, "notes_on_the_results": {"notes": ["The formation energy is relative to antiferromagnetic bcc Cr, fcc Pd (ferromagnetic in r²SCAN, unlike the real metal; the moments lower that metal by about 10 meV per Pd atom) and tetragonal In."]}, "run_times": {"relaxation_and_ground_state": ["The learned potential PET-OMat, first guess at the structure, which DFT may not use (16 atoms): 15 s on 4 vCPUs (Intel Xeon).", "r²SCAN single point, 5 runs (16 atoms, spin-polarised): from 20 s to 36 s (both of those: 196 k-points, light settings) on 4 vCPUs, summing to 2.0 min.", "r²SCAN single point, 13 runs (spin-polarised): from 20 s (32 atoms, 100 k-points, light settings) to 89 s (32 atoms, 384 k-points) on 16 vCPUs, summing to 9.8 min.", "r²SCAN relaxation, 2 runs (16 atoms, spin-polarised, 4 steps): 14 s (196 k-points) and 89 s (864 k-points) on 16 vCPUs.", "r²SCAN single point with band energies (32 atoms, 384 k-points, bands at 69 k-points, spin-polarised): 2.4 min on 16 vCPUs (Intel Xeon).", "Together these used 3.8 vCPU-hours."]}}